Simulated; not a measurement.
{"formula": "YMg2GeN", "space_group": "P4/mmm", "property": "optical response and colour of a metal", "method": {"name": "r²SCAN", "program": "dft", "known_error": "In our tests on 21 metals, its reflectance near 633 nm missed the measured one by 4 percentage points in the median, but by 19 to 28 in copper, TiN and AuAl₂, and in an earlier test by 38 in VN."}, "notes": ["The spectrum is that of independent particles, without local fields or spin–orbit coupling. The free electrons' damping isn't calculated, but taken as 0.1 eV. The transitions between bands are smeared by 0.1 eV, and their lifetimes, which would smooth peaks and dips, are left out.", "A reflectance is a flat surface's at normal incidence, and the colour is that of its mirror reflection in daylight. They and ε are means over polarisations. The film is free-standing and has that mean ε, and the sunlight is AM1.5G. The sphere is far smaller than the wavelength, and a value for a range is a mean over photon energy."], "caution": "Some of these results are doubtful; see the notes after them.", "values": {"unscreened_plasma_energy_of_free_electrons_eV": null, "polarisation_of_plasmon_and_onset": "none, as they are those of the mean ε", "lowest_plasmon_eV": null, "interband_onset_eV": null, "reflectance_percent": {"450 nm": 46, "550 nm": 42, "633 nm": 40, "650 nm": 40}, "permittivity_at_633_nm": {"ε1": 13, "ε2": 11}, "interband_ε2": {"0.5 eV": 16, "0.75 eV": 12, "1 eV": 11, "1.25 eV": 11, "1.5 eV": 9.8, "2 eV": 12, "3 eV": 15, "5 eV": 7.3}, "colour_CIELAB": {"L*": 71, "a*": -1, "b*": -4, "C*": 4}, "sunlight_absorbed_by_an_opaque_piece_percent": 58, "daylight_through_a_10_nm_film_percent": 29, "width_of_hyperbolic_range_eV": 0.0, "absorption_of_a_small_sphere_in_water_um2_per_um3": {"400 to 700 nm": 11, "700 to 1350 nm": 4.5}, "mean_interband_ε2_from_800_to_2500_nm": 12}, "structure": {"cell": {"a": 4.258, "c": 4.722}, "sites": [["Y", "1a", 0, 0, 0], ["Mg", "2e", 0, 0.5, 0.5], ["Ge", "1c", 0.5, 0.5, 0], ["N", "1b", 0, 0, 0.5]], "relaxed_in": "r²SCAN", "starting_structure": "a calculated one from the Alexandria database"}, "ground_state": {"method": "r²SCAN", "program": "dft", "energy_above_hull_meV_per_atom": 76, "magnetic_order": "none"}, "notes_on_the_results": {"notes": ["In this method it is a semimetal, whose few free carriers depend on how the Fermi level is smeared. Their plasma energy comes out about 0.9 eV (1.1 across c and 0.3 along c), which is too rough to count as a value, and the plasmon gets none either.", "Up to 8 eV, the mean ε₂ of the transitions between bands has a local peak of 17 at 2.8 eV. It is already over 1 at 0.3 eV, the lowest energy that is looked at, so no onset is given.", "At 633 nm, depending on the polarisation, it reflects 37% across c and 46% along c, a contrast of 9 points.", "The absorption of a small sphere of it in water has no strong, clear peak between 0.5 and 5 eV, but rises to 87 μm² per μm³ by 5 eV. The sphere's plasmon needs ε₁ near −3.5 and a small ε₂.", "From 2.96 eV to 3.86 eV, ε₁ is negative for one polarisation and positive for another, and that is the widest of several such stretches. But to count as hyperbolic it has to be larger in size than ε₂ in both, and no such range is 0.05 eV wide. Within that stretch it comes nearest at 3.40 eV, where ε is 3.1 + 9.9i across c and −2.8 + 14i along c.", "The remaining notes are on the crystal's structure and ground state.", "The ground state's bands, in r²SCAN, touch or overlap only slightly, and that functional can close a real gap."]}, "run_times": {"this_property": ["r²SCAN single point with independent-particle optics (5 atoms, 686 k-points, 57 bands, k·p interpolation between the k-points): 30 s on 4 vCPUs (AMD EPYC)."]}}